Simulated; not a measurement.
{"formula": "Ba2AlRuO6", "space_group": "R-3m", "property": "magnetic ground state among collinear orders", "method": {"name": "r²SCAN", "program": "dft", "known_error": "On insulators without a U in our tests, it told rightly whether a magnet has a net moment or is an antiferromagnet in 124 of 135, missed measured ordered moments by 0.4 μB on average, and gave an order to 9 of 22 that really have none. Its competing phases and elements may have used any of our builds. Put on one zero, their energies agreed within 0.13 meV per atom in nine of ten, but about one magnetic run in fifty ended in another state."}, "notes": ["The moments are spins alone, and a site's is that within a sphere whose radius is about 0.4 of its atom's shortest bond. That holds only a third to three quarters of a 4d or 5d ion's spin.", "A label such as O1 counts that element's sites, in the structure's order."], "caution": "Some of these results are doubtful; see the notes after them.", "structure": {"cell": {"a": 5.692, "c": 27.899}, "sites": [["Ba", "6c", 0, 0, 0.1286], ["Ba", "6c", 0, 0, 0.2857], ["Al", "3a", 0, 0, 0], ["Al", "3b", 0, 0, 0.5], ["Ru", "6c", 0, 0, 0.4084], ["O", "18h", 0.1487, 0.8513, 0.4563], ["O", "18h", 0.1635, 0.8365, 0.039]], "relaxed_in": "r²SCAN", "starting_structure": "a calculated one from the Alexandria database"}, "values": {"magnetic_order": "antiferromagnetic", "kind_of_order_is_decided_in_this_method": true, "net_moment_μB_per_formula_unit": 0.0, "site_moments_μB": {"Ru": [1.48, -1.48], "O1": [0.06, -0.06], "O2": [0.19, -0.19]}, "list_of_orders": [{"order": "the ground state's order (spins opposed in all of the Ru–Ru pairs at 5.10 Å and all at 5.35 Å)", "energy_meV_per_magnetic_atom": -72}, {"order": "spins opposed in none of the Ru–Ru pairs at 5.10 Å and all at 5.35 Å", "energy_meV_per_magnetic_atom": -70}, {"order": "spins opposed in all of the Ru–Ru pairs at 5.10 Å and 2/3 at 5.35 Å", "energy_meV_per_magnetic_atom": -64}, {"order": "spins opposed in none of the Ru–Ru pairs at 5.10 Å and 2/3 at 5.35 Å", "energy_meV_per_magnetic_atom": -62}, {"order": "parallel spins", "energy_meV_per_magnetic_atom": 0}]}, "ground_state": {"method": "r²SCAN", "program": "dft", "energy_above_hull_meV_per_atom": 0}, "notes_on_the_results": {"notes": ["By their coarse meshes of k-points, the list's energies can be several meV off.", "Spins are opposed in all of the Ru–Ru pairs at 5.11 Å and in all at 5.32 Å. The spins form alternating (001) layers, 4.2 to 5.1 Å apart.", "This is the lowest state found from nine collinear starts. The list's distances and energies, per Ru, are from rougher runs with fewer k-points, on the structure relaxed from parallel spins. With the two compared states relaxed and with the full k-points, this state lies 74 meV per Ru below parallel spins. The list leaves out further states, from −41 up.", "Without a U, the gap in r²SCAN of a compound with moments on an open d shell can be several times too narrow.", "The ground state leaves out spin–orbit coupling, which is strong on Ru, and can change or remove the moments, and with them the order and any gap."]}}